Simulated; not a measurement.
{"material": "amorphous SiO₂/largely crystalline HfO₂ with an oxide layer of 75% Ag and 25% B", "family": "dipole layers between amorphous silica and largely crystalline hafnia", "design": {"dopant": "B", "codopant": "Ag", "share": 75}, "added_cations_1e14_per_cm2": {"Ag": 5.44, "B": 1.81}, "method": "Learned potentials made this structure. NEP89 quenched the two films, and PET-MAD relaxed them, and then, with every mass set to 25 u, melted the middle of the stack at 5000 K, held it at 3200 K for 4.5 ps, cooled it to 1400 K in 9 ps and then to 100 K, and relaxed it. r²SCAN at 500 eV (PAW, Γ point, dipole correction) then relaxed it for up to 12 steps, towards 0.12 eV/Å. Atoms tagged 0 stayed where the potentials put them, and those tagged 2 moved as one body. The undoped stacks' and crystalline oxides' values were calculated beforehand in the DFT code, with the same PAW files. A threshold shift is the vacuum step of a blank, which is the same stack with a layer of HfO₂, less this stack's.", "check_against_measurements": "This method missed its check: for six elements, differences between mean shifts were 0.32 V off, where 0.25 was allowed and predicting no change gives 0.44. That supports a large change's direction, and not its size. The other quantities are unchecked. No measured shift was compared for Ag. No measured shift was compared for B.", "limits": "There is no silicon channel, gate metal or fixed charge, and the layer was put at the interface by hand. The potentials have no explicit long-range electrostatics. PET-MAD's energies favour large dipoles more than r²SCAN's do, so it probably exaggerates differences between layers. The slab's free faces can set its gap. The melt's height is fixed by an assumed volume for each oxide, which the added thickness mostly repeats.", "note": "This is one small glass. Its step scatters from glass to glass by 0.6 to 1.2 V, depending on the layer, so only the mean of many is a prediction. A state's shares are as the DFT code divides it among the atoms, and another division would give other shares.", "zero_of_the_shifts": "The blank only adds HfO₂ to HfO₂, which should shift nothing, yet its vacuum step lies 0.26 ± 0.05 V from that of the stack with no layer, for an unknown cause. So the zero of these shifts is unsure by about that much, and those from the blank were mostly more negative than the measured ones.", "threshold_shift_of_all_cells_V": {"mean": -0.777, "standard_error": 0.094, "cells": 124, "mean_from_the_stack_with_no_layer": -0.51}, "r2SCAN": {"vacuum_step_hafnia_less_silica_eV": -1.526, "slab_gap_eV": 2.348, "highest_filled_state_shares": {"Si": 0.02, "O": 0.41, "Hf": 0.01, "Ag": 0.56, "B": 0.0}, "lowest_empty_state_shares": {"Si": 0.02, "O": 0.4, "Hf": 0.09, "Ag": 0.46, "B": 0.03}, "threshold_shift_V": -0.391, "largest_force_left_eV_per_angstrom": 0.075, "dopants": {"Ag": {"effective_coordination_number": 2.13, "oxygen_bond_angstrom": 2.13, "share_of_its_oxygens_on_Si": 0.5, "share_of_its_oxygens_on_Hf": 0.38}, "B": {"effective_coordination_number": 2.97, "oxygen_bond_angstrom": 1.375, "share_of_its_oxygens_on_Si": 0.0, "share_of_its_oxygens_on_Hf": 0.67}}, "Si_O_Si_bridges": 45, "oxygens_on_one_Si": 6, "O_O_bonds": 0}, "structure_from_the_learned_potentials": {"cell_angstrom": [10.5, 10.5, 28.0], "elements": "Si Si O O Si O Si O O O O O Si O O O Si O O O O Si O O Si O O O O O Si O O O O O O Si O O Si O O O Si O O O O O O Si O Si O O O Si O Si Si O Si Si Si Si Si O Si O Si O O O O Hf O Hf O O Hf O O Hf Hf Hf O Hf Hf O Hf O O O O O O O O Hf Hf O O O Hf Hf O Hf O O O O O Hf O O Hf Hf O O O Hf O O O O O Hf O O O Hf Hf O O O O Hf Hf Hf O O O O Ag Ag O O O Ag Ag O B O B O Ag Ag", "tags": "11101100101010010100111100111001100011101110011100100000011110100000011022212222111112112111122221212221221222112112221111211121112221221121212111111111111111", "positions_angstrom": [[9.972, 9.382, 15.481], [9.978, 3.872, 10.857], [9.651, 7.786, 9.652], [8.092, 8.083, 7.493], [0.243, 2.976, 8.796], [5.652, 8.501, 12.271], [3.524, 4.917, 7.518], [3.116, 3.634, 6.574], [1.405, 9.458, 9.507], [4.098, 6.416, 5.026], [4.153, 3.117, 11.121], [0.769, 2.7, 5.597], [0.503, 8.377, 10.365], [2.774, 8.664, 5.996], [2.64, 6.227, 7.159], [7.633, 1.418, 9.464], [5.498, 5.743, 5.659], [0.372, 4.456, 9.566], [1.29, 6.825, 5.071], [4.812, 10.078, 5.59], [3.681, 8.388, 10.154], [4.386, 4.547, 10.33], [10.471, 3.965, 12.377], [3.428, 0.557, 10.427], [6.309, 0.128, 5.785], [5.06, 5.32, 7.165], [2.996, 7.714, 12.737], [3.909, 5.857, 11.15], [3.419, 4.503, 9.047], [6.863, 2.955, 7.228], [2.055, 2.389, 6.553], [5.143, 1.966, 8.975], [1.483, 7.124, 10.708], [10.346, 6.828, 7.412], [1.585, 2.335, 8.112], [8.13, 5.674, 8.506], [0.046, 9.191, 11.726], [7.269, 0.459, 10.728], [5.883, 1.104, 11.358], [6.619, 6.899, 5.602], [9.14, 9.489, 12.488], [10.103, 2.336, 10.171], [6.917, 6.771, 10.556], [3.594, 10.123, 8.025], [2.75, 7.057, 5.765], [8.441, 4.485, 10.81], [5.963, 4.55, 9.903], [6.994, 9.433, 10.244], [6.418, 1.572, 5.025], [9.166, 7.465, 5.171], [8.24, 8.188, 12.218], [3.431, 10.082, 6.419], [10.021, 4.987, 5.66], [7.791, 7.989, 5.885], [2.642, 0.963, 6.055], [6.151, 4.342, 5.051], [6.517, 0.387, 7.37], [3.051, 7.278, 11.214], [9.175, 9.649, 14.094], [3.026, 9.745, 9.513], [4.608, 1.667, 10.482], [9.66, 3.036, 7.58], [7.37, 5.352, 9.94], [9.029, 7.041, 8.332], [10.364, 6.546, 5.801], [6.956, 3.012, 5.595], [6.589, 1.735, 8.255], [8.534, 3.008, 5.198], [9.867, 3.431, 6.006], [8.415, 0.35, 11.888], [6.887, 8.187, 11.319], [7.341, 9.453, 5.332], [5.997, 7.362, 22.969], [8.389, 9.111, 20.961], [3.189, 0.361, 22.916], [5.506, 7.461, 17.593], [5.668, 2.112, 21.158], [9.806, 0.358, 21.447], [5.996, 0.362, 22.969], [3.14, 9.112, 20.959], [0.309, 7.219, 17.578], [4.304, 3.888, 19.334], [7.018, 3.793, 19.107], [2.929, 2.118, 18.85], [0.286, 3.869, 17.759], [7.141, 9.111, 22.546], [6.645, 9.051, 17.245], [8.209, 2.109, 18.828], [4.555, 7.361, 21.442], [1.545, 2.261, 17.301], [2.762, 9.115, 18.881], [1.191, 9.077, 17.615], [4.123, 9.176, 17.375], [5.668, 5.611, 21.157], [3.139, 2.112, 20.96], [0.747, 0.358, 22.972], [3.139, 5.614, 20.96], [7.011, 2.664, 14.532], [8.437, 3.862, 22.921], [8.042, 5.638, 18.838], [1.892, 5.608, 22.547], [5.996, 3.862, 22.97], [0.417, 9.11, 21.159], [3.488, 4.925, 14.724], [7.142, 5.61, 22.547], [1.892, 2.109, 22.547], [0.506, 0.102, 15.594], [7.141, 2.11, 22.547], [0.747, 3.859, 22.975], [3.188, 3.861, 22.915], [9.195, 9.501, 16.964], [7.03, 7.413, 19.068], [8.389, 2.112, 20.962], [5.421, 0.25, 17.549], [4.286, 7.224, 19.186], [3.189, 7.362, 22.918], [9.805, 7.359, 21.447], [4.556, 3.862, 21.443], [4.28, 0.36, 19.321], [9.531, 3.841, 19.349], [9.519, 7.486, 19.157], [2.832, 5.547, 18.864], [0.417, 5.609, 21.16], [6.985, 0.449, 18.861], [6.475, 5.61, 17.379], [1.769, 7.246, 19.104], [0.416, 2.11, 21.162], [0.38, 0.544, 17.558], [6.045, 0.731, 15.578], [1.796, 0.448, 19.076], [0.749, 7.359, 22.972], [1.894, 9.108, 22.546], [9.805, 3.859, 21.448], [9.416, 5.524, 17.386], [8.438, 7.362, 22.921], [8.438, 0.36, 22.919], [4.381, 2.082, 17.404], [8.128, 9.165, 18.742], [4.556, 0.363, 21.444], [5.548, 3.798, 17.727], [5.667, 9.112, 21.156], [9.516, 0.353, 19.249], [8.389, 5.613, 20.962], [1.427, 5.55, 17.257], [4.964, 7.491, 13.981], [1.478, 7.61, 14.086], [4.407, 6.832, 15.902], [10.484, 7.82, 15.559], [3.894, 4.954, 17.113], [5.875, 10.098, 13.754], [1.702, 4.683, 13.487], [9.544, 2.212, 17.341], [6.712, 1.923, 15.625], [6.923, 2.404, 16.946], [3.873, 5.573, 15.848], [1.729, 3.872, 19.212], [5.216, 3.771, 14.307], [8.83, 3.249, 13.592]]}, "structure_after_r2SCAN": {"cell_angstrom": [10.5, 10.5, 28.0], "elements": "Si Si O O Si O Si O O O O O Si O O O Si O O O O Si O O Si O O O O O Si O O O O O O Si O O Si O O O Si O O O O O O Si O Si O O O Si O Si Si O Si Si Si Si Si O Si O Si O O O O Hf O Hf O O Hf O O Hf Hf Hf O Hf Hf O Hf O O O O O O O O Hf Hf O O O Hf Hf O Hf O O O O O Hf O O Hf Hf O O O Hf O O O O O Hf O O O Hf Hf O O O O Hf Hf Hf O O O O Ag Ag O O O Ag Ag O B O B O Ag Ag", "tags": "11101100101010010100111100111001100011101110011100100000011110100000011022212222111112112111122221212221221222112112221111211121112221221121212111111111111111", "positions_angstrom": [[10.115, 9.406, 15.374], [10.045, 3.973, 10.819], [9.667, 7.77, 9.651], [8.092, 8.083, 7.493], [0.254, 3.005, 8.785], [5.664, 8.556, 12.186], [3.524, 4.917, 7.518], [3.116, 3.634, 6.574], [1.43, 9.436, 9.494], [4.098, 6.416, 5.026], [4.162, 3.09, 11.118], [0.769, 2.7, 5.597], [0.531, 8.351, 10.346], [2.774, 8.664, 5.996], [2.64, 6.227, 7.159], [7.66, 1.45, 9.444], [5.498, 5.743, 5.659], [0.389, 4.517, 9.485], [1.29, 6.825, 5.071], [4.812, 10.078, 5.59], [3.714, 8.342, 10.078], [4.411, 4.519, 10.33], [10.616, 4.144, 12.304], [3.462, 0.512, 10.442], [6.309, 0.128, 5.785], [5.06, 5.32, 7.165], [3.081, 7.773, 12.67], [3.925, 5.831, 11.146], [3.448, 4.488, 9.043], [6.863, 2.955, 7.228], [2.055, 2.389, 6.553], [5.145, 1.951, 8.975], [1.514, 7.104, 10.699], [10.346, 6.828, 7.412], [1.585, 2.335, 8.112], [8.13, 5.674, 8.506], [0.078, 9.171, 11.697], [7.307, 0.473, 10.694], [5.92, 1.097, 11.341], [6.619, 6.899, 5.602], [9.175, 9.493, 12.438], [10.149, 2.411, 10.194], [6.917, 6.793, 10.523], [3.594, 10.123, 8.025], [2.75, 7.057, 5.765], [8.496, 4.555, 10.82], [5.997, 4.527, 9.94], [7.044, 9.453, 10.184], [6.418, 1.572, 5.025], [9.166, 7.465, 5.171], [8.248, 8.205, 12.187], [3.431, 10.082, 6.419], [10.021, 4.987, 5.66], [7.791, 7.989, 5.885], [2.642, 0.963, 6.055], [6.151, 4.342, 5.051], [6.517, 0.387, 7.37], [3.094, 7.266, 11.17], [9.245, 9.662, 14.039], [3.048, 9.721, 9.504], [4.624, 1.64, 10.483], [9.66, 3.036, 7.58], [7.386, 5.365, 9.943], [9.029, 7.041, 8.332], [10.364, 6.546, 5.801], [6.956, 3.012, 5.595], [6.589, 1.735, 8.255], [8.534, 3.008, 5.198], [9.867, 3.431, 6.006], [8.458, 0.355, 11.842], [6.911, 8.218, 11.263], [7.341, 9.453, 5.332], [6.208, 7.374, 22.819], [8.6, 9.123, 20.812], [3.4, 0.374, 22.767], [5.726, 7.475, 17.451], [5.879, 2.124, 21.008], [10.017, 0.37, 21.297], [6.207, 0.375, 22.82], [3.35, 9.125, 20.81], [0.525, 7.225, 17.449], [4.524, 3.902, 19.186], [7.233, 3.813, 18.972], [3.155, 2.133, 18.695], [0.515, 3.88, 17.616], [7.351, 9.123, 22.397], [6.869, 9.061, 17.117], [8.429, 2.132, 18.679], [4.766, 7.374, 21.293], [1.778, 2.271, 17.153], [2.977, 9.122, 18.732], [1.417, 9.083, 17.465], [4.343, 9.186, 17.237], [5.879, 5.623, 21.007], [3.35, 2.125, 20.81], [0.958, 0.371, 22.823], [3.35, 5.627, 20.81], [7.216, 2.69, 14.391], [8.648, 3.875, 22.771], [8.25, 5.652, 18.69], [2.103, 5.621, 22.398], [6.207, 3.875, 22.821], [0.628, 9.123, 21.01], [3.723, 4.946, 14.559], [7.352, 5.623, 22.398], [2.103, 2.122, 22.397], [0.691, 0.095, 15.448], [7.352, 2.123, 22.398], [0.958, 3.872, 22.825], [3.398, 3.874, 22.766], [9.389, 9.569, 16.865], [7.237, 7.425, 18.936], [8.6, 2.125, 20.813], [5.643, 0.248, 17.413], [4.502, 7.228, 19.039], [3.4, 7.374, 22.769], [10.015, 7.372, 21.298], [4.766, 3.875, 21.293], [4.492, 0.366, 19.176], [9.75, 3.852, 19.199], [9.731, 7.506, 19.014], [3.055, 5.557, 18.711], [0.628, 5.622, 21.011], [7.198, 0.478, 18.724], [6.693, 5.628, 17.23], [1.981, 7.251, 18.967], [0.627, 2.122, 21.012], [0.601, 0.557, 17.414], [6.285, 0.757, 15.463], [2.015, 0.458, 18.924], [0.959, 7.372, 22.822], [2.104, 9.121, 22.396], [10.015, 3.872, 21.298], [9.636, 5.538, 17.257], [8.649, 7.374, 22.772], [8.649, 0.372, 22.77], [4.625, 2.086, 17.271], [8.332, 9.188, 18.622], [4.767, 0.375, 21.294], [5.776, 3.812, 17.576], [5.878, 9.125, 21.007], [9.736, 0.373, 19.114], [8.6, 5.626, 20.812], [1.652, 5.567, 17.106], [5.071, 7.556, 13.921], [1.574, 7.602, 14.008], [4.556, 6.838, 15.817], [10.598, 7.837, 15.467], [4.097, 4.911, 16.958], [5.965, 10.15, 13.658], [1.919, 4.783, 13.323], [9.776, 2.222, 17.202], [6.941, 1.954, 15.494], [7.175, 2.451, 16.8], [4.068, 5.564, 15.714], [1.945, 3.887, 19.066], [5.444, 3.806, 14.175], [9.011, 3.402, 13.531]]}, "run_times": ["melt and quench of 2 cells with the learned potential PET-MAD, 64 runs (158 atoms): 3,214 to 6,331 s each on 4 vCPUs (AMD EPYC, Intel Xeon).", "r²SCAN relaxation, 126 runs (158 atoms): 135 to 856 s each on 16 vCPUs (AMD EPYC, Intel Xeon).", "HSE06 single point, 4 runs (158 atoms): 378 to 540 s each on 16 vCPUs (AMD EPYC)."]}